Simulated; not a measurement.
{"formula": "YbSe", "space_group": "Fm-3m", "property": "relaxed structure and ground state", "method": {"name": "vdW-DF2", "program": "VASP 6.6.1", "in_general": "The crystal is relaxed with density functional theory in VASP, a plane-wave PAW code, using vdW-DF2, a nonlocal van der Waals functional, with spin. DFT starts from a learned potential's guess (PET-MAD or PET-OMat) where that lies near the starting structure, and from the starting structure too where the guess goes far. A few collinear magnetic orders are tried wherever a moment survives, and the relaxation keeps the starting symmetry unless such an order lowers it. All this is at 0 K, for perfectly ordered crystals, without zero-point energy, spin–orbit coupling or a Hubbard U. VASP gives the energies, forces and stresses, and our own optimiser moves the atoms and the cell, with the stress corrected for the finite cutoff."}, "caution": "Some of these results are doubtful; see the notes after them.", "values": {"volume_Å3_per_atom": 27.59, "density_g_per_cm3": 7.58, "formation_energy_eV_per_atom": -1.93, "band_gap_eV": 0.0, "magnetic_order": "none"}, "structure": {"cell": {"a": 6.043}, "sites": [["Yb", "4a", 0, 0, 0], ["Se", "4b", 0.5, 0.5, 0.5]], "relaxed_in": "vdW-DF2", "starting_structure": "a measured one from the Crystallography Open Database", "before_relaxation": {"space_group": "Fm-3m", "cell": {"a": 5.867}, "sites": [["Yb", "4a", 0, 0, 0], ["Se", "4b", 0.5, 0.5, 0.5]]}}, "measured": ["Measured at an unlisted temperature: a = 5.867 Å (Wyckoff, Crystal Structures, volume 1, 1963; COD 9008774). The relaxed volume is 9.3% larger."], "notes_on_the_results": {"notes": ["Relaxed YbSe: space group Fm-3m, 2 atoms in the primitive cell, 27.59 Å³ per atom, 7.58 g/cm³", "Neighbours: Yb has 6 Se at 3.02 Å [YbSe₆ octahedron]. Se has 6 Yb at 3.02 Å.", "DFT ends in this structure both from the starting structure and from a learned potential's guess.", "Formation energy: −1.930 eV per atom, from fcc Yb (space group Fm-3m) and trigonal Se (space group P3_121).", "Magnetism: no moments. No lower state came from starting with parallel spins.", "Band gap (vdW-DF2): none, as the valence and conduction bands overlap, by at least 0.10 eV. The density of states at the Fermi level, averaged over about 0.1 eV, is 0.33 per eV per atom. But vdW-DF2 puts ytterbium's filled 4f states too high, which often closes a gap. The electrons here nearly fill whole bands, so the real crystal may well be a semiconductor."], "on_the_method": {"caveats": ["The density of states at the Fermi level, averaged over about 0.1 eV, is 0.33 per eV per atom. But vdW-DF2 puts ytterbium's filled 4f states too high, which often closes a gap."]}}, "run_times": {"this_calculation": ["VASP, vdW-DF2 single point, 4 runs (2 atoms, light settings): from 17 s (5×5×5 k-mesh, spin-polarised) to 30 s (9×9×9 k-mesh, spin-polarised) on 16 vCPUs (Intel Xeon), summing to 90 s.", "The learned potential PET-OMat, finite-difference Hessian to precondition DFT's relaxation, 3 runs (2 atoms): 8 to 9 s each on 4 vCPUs (AMD EPYC), summing to 25 s.", "VASP, vdW-DF2 relaxation, 3 runs (2 atoms): from 45 s (7×7×7 k-mesh, 4 steps) to 92 s (2,000 k-points, 3 steps) on 16 vCPUs (Intel Xeon), summing to 3.8 min.", "VASP, vdW-DF2 single point with band energies (2 atoms, 9×9×9 k-mesh, bands at 72 k-points): 41 s on 16 vCPUs (AMD EPYC).", "Together these used 97 vCPU-minutes."]}}